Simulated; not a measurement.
{"formula": "PbTi3O7", "space_group": "P2_1/m", "property": "point defect", "of": {"defect": "Bi on Pb's site"}, "method": {"name": "HSE06 supercell at one k-point, with the atoms held where r²SCAN left them after a search in PBEsol, and corrected for its size", "program": "VASP 6.6.1, with our DFT code for the band gap and the permittivities, and pydefect 0.10.1 for the correction", "known_error": "Twenty donors' levels were 0.13 eV from measured ones on average, but the eight deeper than 0.1 eV were 0.3 off and the worst 1.2."}, "notes": ["Charges from +1 to −1 were calculated, in a supercell of 88 atoms whose images lie 10.1 Å apart. There, at one mean-value k-point, away from Γ, VASP relaxed eight defect structures with PBEsol, and then, with r²SCAN, the best at each charge that the defect held. A relaxation stops, often at its first step in the second functional, once it is predicted to gain under 4 meV more in the first or 8 meV in the second, and that gain is counted. One that runs out of steps may have up to 50 meV left. The size correction (after Kumagai and Oba) uses a static permittivity of 32 to 65 by axis.", "Only the nearest neighbours are listed, so longer bonds may be left out.", "In such a compound of Pb and Ti, HSE06's gap may be too wide as well as too narrow, and the levels' depths err with it.", "The remaining notes are on the crystal's structure and ground state.", "The gap in r²SCAN is typically 20 to 30% too narrow, by our tests."], "values": {"host_band_gap_eV": 3.31, "stable_charges": [1, 0], "further_charges_may_be_stable": true, "transition_levels": [{"charges": "+1/0", "above_valence_band_eV": 3.01, "below_conduction_band_eV": 0.3}]}, "structure": {"cell": {"a": 6.608, "b": 3.805, "c": 10.756, "beta": 98.2}, "sites": [["Pb", "2e", 0.0043, 0.25, 0.1503], ["Ti", "2e", 0.2537, 0.25, 0.6553], ["Ti", "2e", 0.5516, 0.25, 0.8986], ["Ti", "2e", 0.6942, 0.25, 0.5653], ["O", "2e", 0.2505, 0.25, 0.8237], ["O", "2e", 0.3556, 0.25, 0.4788], ["O", "2e", 0.4739, 0.25, 0.0732], ["O", "2e", 0.566, 0.25, 0.7143], ["O", "2e", 0.7444, 0.25, 0.383], ["O", "2e", 0.8324, 0.25, 0.9443], ["O", "2e", 0.9552, 0.25, 0.6291]], "relaxed_in": "r²SCAN", "starting_structure": "a calculated one from the Materials Project"}, "ground_state": {"method": "r²SCAN", "program": "our DFT code", "energy_above_hull_meV_per_atom": 0, "magnetic_order": "none"}, "notes_on_the_results": {"notes": ["VASP then ran HSE06 on two of the defect's structures and on the perfect cell, with the atoms held. Those are the states that were stable in r²SCAN or might become so, and the hybrid hasn't tested any other charge. The valence-band top is the perfect cell's highest level, moved by r²SCAN's step from its k-point to the true top, and the gap of 3.3 eV is HSE06's by our DFT code. These values leave out spin–orbit coupling, which hardly changes the ground state's gap.", "As the Fermi level rises through the gap, the defect's charge goes from +1 to 0. (+1/0) lies 3.01 eV above the valence-band top and 0.30 eV below the conduction-band bottom. No negative state was found to be stable in the gap (but no starting structure put a second electron into the first one's distortion).", "Counting from the valence-band top, the study from r²SCAN's energies, in the same gap, has (+1/0) at 3.03 eV. That study's energy at a charge of 0 isn't plain r²SCAN's, whose self-interaction tends to spread a carrier. The trapped electron's energy is taken from its orbital, as calculated in the same structure without that carrier. Not all of that study's levels are settled.", "At a charge of +1, it has 5 O at 2.12 to 2.45 Å, where Pb had 5 O at 2.34 to 2.58 Å. At a charge of 0, with one unpaired electron and 44% of the atoms' spin on two Ti, it has 5 O at 2.15 to 2.44 Å, where Pb had 5 O at 2.34 to 2.58 Å.", "Spin–orbit coupling is left out, and could move a level in the 6p shell of Bi by half an eV or more, though hardly one in its 6s shell. At a charge of −1 the extra electrons spread widely from each of the search's usual starting structures that settled in PBEsol, whose conduction band lies too low. So four distorted starting structures were relaxed again at a k-point where that band lies 0.09 eV higher. None gave a settled structure with those electrons localised in the gap. A DX centre isn't ruled out."]}, "run_times": {"this_property": ["Our DFT code, r²SCAN single point (22 atoms, 36 k-points): 9 s on 4 vCPUs (AMD EPYC).", "Our DFT code, HSE06 single point with band energies (22 atoms, 36 k-points, bands at 5 k-points): 2.2 min on 16 vCPUs (AMD EPYC).", "Our DFT code, r²SCAN single point with band energies (22 atoms, 80 k-points, bands at 4 k-points): 13 s on 4 vCPUs (AMD EPYC).", "Our DFT code, r²SCAN DFPT Γ-point phonons, permittivity and Born charges with their ground state (22 atoms, 60 k-points, further k-points of its own for the field's response): 64 s on 16 vCPUs (AMD EPYC).", "pydefect, finite-size charge corrections, 15 runs: 2 to 4 s each on 4 vCPUs, summing to 41 s.", "Its runs, timed or not, include those on the perfect crystal, and the semilocal search for the defect's structures."]}}